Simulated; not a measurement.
{"formula": "Ti4FeGe3", "space_group": "I4/mcm", "property": "orbital make-up of the electronic states", "method": {"name": "r²SCAN, with Löwdin's projections of the states", "program": "our DFT code", "known_error": "In our tests on 61 crystals, our DFT code and VASP agreed within 0.05 eV on a centre and 1 point on a share nine times in ten, but another choice of orbitals often changes a share by 10 to 60% of itself, and typically moves a centre by 0.1 eV, or by 0.3 for an early metal's d and 0.7 for a metal's p."}, "notes": ["Our DFT code projects the states on free atoms' orbitals, made orthogonal by Löwdin's method, and our own script averages over energy, so counts and shares are approximate.", "A shell's centre is the mean energy of the middle 80% of its filled states, over all its element's atoms, and its marks are the means around their 10% and 90% points. Its count includes its share of the bonds, so a formally empty shell has one too.", "Energies are from the Fermi level, and states are counted down to −12 eV, or −17 for Ti 3d, Ge 4s and Ge 4p. A shell may have gaps between its marks, so its centre is a mean and needn't be a level. Weight in a distant band can pull a mark far out, and the centre too.", "Densities of states are of both spins, and are converged to about 5%, except beside narrow peaks and in dips. Those at the Fermi level are averaged over about 0.1 eV, so beside a steep edge they take in its tail.", "The rest of the states lies in shells that aren't named, such as most elements' outer s, or in no orbital, as between the atoms. Most metals' empty p shells aren't projected on, so their neighbours' counts and shares take in part of that weight.", "The remaining notes are on the crystal's structure and ground state.", "r²SCAN puts the magnetic metals Cr, Fe and Co too low in energy beside many of their compounds, so one that has been made can seem unstable, most of all where that element is among its competing phases.", "r²SCAN can give a metal moments that are too large, or that the real one lacks, and can choose the wrong order."], "structure": {"cell": {"a": 9.868, "c": 4.984}, "sites": [["Ti", "16k", 0.0813, 0.221, 0], ["Fe", "4b", 0, 0.5, 0.25], ["Ge", "4a", 0, 0, 0.25], ["Ge", "8h", 0.1559, 0.6559, 0]], "relaxed_in": "r²SCAN", "starting_structure": "a calculated one from the Alexandria database"}, "values": {"filled_shells": {"Ti 3d": {"electrons_per_atom": 3.0, "centre_eV": -1.68, "lower_mark_eV": -5.0, "upper_mark_eV": -0.3}, "Fe 3d": {"electrons_per_atom": 6.7, "centre_eV": -2.86, "lower_mark_eV": -4.5, "upper_mark_eV": -0.9}, "Ge 4s": {"electrons_per_atom": 1.4, "centre_eV": -9.37, "lower_mark_eV": -11.3, "upper_mark_eV": -5.5}, "Ge 4p": {"electrons_per_atom": 3.2, "centre_eV": -3.44, "lower_mark_eV": -6.1, "upper_mark_eV": -1.7}}, "states_at_the_fermi_level_per_eV_per_atom": 0.59, "mean_states_per_eV_per_atom_in_ranges_from_the_fermi_level": {"−1.5 to 0 eV": 0.74, "−0.3 to 0 eV": 0.6, "0 to 0.3 eV": 0.67, "0 to 1.5 eV": 0.79}, "shares_at_the_fermi_level_percent": {"Ti 3d": 79, "Fe 3d": 10, "Ge 4p": 5, "the rest": 6}, "states_at_the_fermi_level_per_eV_per_atom_of_its_element": {"Ti 3d": 0.94, "Fe 3d": 0.48, "Ge 4s": 0.008, "Ge 4p": 0.072}}, "ground_state": {"method": "r²SCAN", "program": "our DFT code", "energy_above_hull_meV_per_atom": 32, "magnetic_order": "antiferromagnetic"}, "notes_on_the_results": {"notes": ["Within 1.5 eV of the Fermi level the density of states, per eV and atom and averaged over about 0.1 eV, is highest (1.16) at −0.50 eV. It stays above half of that from −1.63 to −0.12 eV, which reaches beyond those 1.5 eV. Within 1.5 eV of the Fermi level it is lowest (0.56) at −0.10 eV."]}, "run_times": {"this_property": ["Our DFT code, r²SCAN single point with density of states (32 atoms, 112 k-points, 637-point k-mesh for the density of states, spin-polarised): 3.1 min on 16 vCPUs (Intel Xeon)."]}}